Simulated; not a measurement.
{"formula": "BaSe2", "space_group": "C2/c", "property": "point defect", "of": {"defect": "As on Se's site"}, "method": {"name": "HSE06 supercell at one k-point, with the atoms held where r²SCAN+rVV10 left them after a search in PBEsol, and corrected for its size", "program": "VASP 6.6.1, with our DFT code for the band gap and the permittivities, and pydefect 0.10.1 for the correction", "known_error": "Only two deep acceptors' levels were checked, which were 0.06 and 0.13 eV deeper than measured."}, "notes": ["Charges from +1 to −1 were calculated, in a supercell of 48 atoms whose images lie 9.9 Å apart. There, at one mean-value k-point, away from Γ, VASP relaxed ten defect structures with PBEsol, and then, with r²SCAN+rVV10, the best at each charge that the defect held. A relaxation stops, often at its first step in the second functional, once it is predicted to gain under 4 meV more in the first or 8 meV in the second, and that gain is counted. One that runs out of steps may have up to 50 meV left. The size correction (after Kumagai and Oba) uses a static permittivity of 8.4 to 13.5 by axis.", "Only the nearest neighbours are listed, so longer bonds may be left out."], "caution": "The crystal's structure or ground state is in some doubt; see the notes after the results.", "structure": {"cell": {"a": 9.775, "b": 4.915, "c": 9.314, "beta": 117.87}, "sites": [["Ba", "4e", 0, 0.1279, 0.25], ["Se", "8f", 0.1567, 0.3711, 0.0271]], "relaxed_in": "r²SCAN+rVV10", "starting_structure": "a measured one from the Crystallography Open Database"}, "values": {"host_band_gap_eV": 1.64, "stable_charges": [1, 0, -1], "transition_levels": [{"charges": "+1/0", "above_valence_band_eV": 0.28, "below_conduction_band_eV": 1.36}, {"charges": "0/-1", "above_valence_band_eV": 1.19, "below_conduction_band_eV": 0.45}]}, "ground_state": {"method": "r²SCAN+rVV10", "program": "our DFT code", "energy_above_hull_meV_per_atom": 11, "magnetic_order": "none"}, "notes_on_the_results": {"notes": ["VASP then ran HSE06 on three of the defect's structures and on the perfect cell, with the atoms held. Those are the states that were stable in r²SCAN or might become so, and the hybrid hasn't tested any other charge. The valence-band top is the perfect cell's highest level, moved by r²SCAN's step from its k-point to the true top, and the gap of 1.6 eV is HSE06's by our DFT code.", "As the Fermi level rises through the gap, the defect's charge goes from +1 to 0, then −1. (+1/0) lies 0.28 eV above the valence-band top and 1.36 eV below the conduction-band bottom. (0/−1) lies 1.19 eV above the valence-band top and 0.45 eV below the conduction-band bottom.", "Counting from the valence-band top, the study from r²SCAN+rVV10's energies, in the same gap, has (+1/0) at 0.28 eV; (0/−1) at 1.15 eV.", "At a charge of −1, it has 2 Se at 2.44 to 2.47 Å, where Se had 1 Se at 2.42 Å, and lies 0.8 Å off the site, and one Se atom has moved 1.0 Å towards the defect's site. At a charge of 0, with one unpaired electron and 58% of the atoms' spin on one As, it has 2 Se at 2.37 Å, where Se had 1 Se at 2.42 Å, and lies 0.9 Å off the site, and one Se atom has moved 1.1 Å towards the defect's site. At a charge of +1, it has 2 Se at 2.36 Å, where Se had 1 Se at 2.42 Å, and lies 1.3 Å off the site, and one Se atom has moved 1.2 Å towards the defect's site.", "The remaining notes are on the crystal's structure and ground state.", "At its size, the gap in r²SCAN+rVV10 is typically 20 to 40% too narrow, by our tests, and can be under half the real one."]}, "run_times": {"this_property": ["Our DFT code, r²SCAN single point, 2 runs (6 atoms): 7 s (60 k-points) and 14 s (240 k-points) on 4 vCPUs (AMD EPYC).", "Our DFT code, r²SCAN single point with band energies, 5 runs (6 atoms): from 6 s (60 k-points, bands at 15 k-points) to 15 s (60 k-points, bands at 103 k-points) on 4 vCPUs (AMD EPYC), summing to 53 s.", "Our DFT code, HSE06 single point with band energies (6 atoms, 81 k-points, bands at 7 k-points): 2.0 min on 16 vCPUs (AMD EPYC).", "Our DFT code, r²SCAN DFPT Γ-point phonons, permittivity and Born charges with their ground state (6 atoms, 120 k-points, 800-point k-mesh for the density and further k-points of its own for the field's response): 2.3 min on 16 vCPUs (AMD EPYC).", "pydefect, finite-size charge corrections, 11 runs: 2 to 3 s each on 4 vCPUs, summing to 27 s.", "Its runs, timed or not, include those on the perfect crystal, and the semilocal search for the defect's structures."]}}